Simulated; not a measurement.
{"formula": "RbAlP2Se7", "space_group": "C2", "property": "effective masses", "method": {"name": "r²SCAN+rVV10 without spin–orbit coupling or phonons, as the bare bands' conductivity masses, averaged over each edge's carriers at 300 K", "program": "The DFT code and BoltzTraP2 26.3.1", "known_error": "In our tests against HSE06 with spin–orbit coupling, r²SCAN's mean masses were 8% off for the electrons of 12 semiconductors and 13% off for the holes of nine, which were mostly too light."}, "notes": ["A carrier's mass is the harmonic mean over directions.", "The distance to the next band is the least at one k-point, among the states within 0.1 eV of the edge.", "The remaining notes are on the crystal's structure and ground state.", "The gap in r²SCAN+rVV10 is typically 20 to 30% too narrow, by our tests."], "structure": {"cell": {"a": 9.072, "b": 10.145, "c": 6.696, "beta": 97.78}, "sites": [["Rb", "2a", 0, 0, 0], ["Al", "2b", 0, 0.5873, 0.5], ["P", "4c", 0.2022, 0.2397, 0.5765], ["Se", "2b", 0, 0.1032, 0.5], ["Se", "4c", 0.1454, 0.417, 0.7337], ["Se", "4c", 0.1573, 0.6106, 0.2154], ["Se", "4c", 0.1797, 0.7594, 0.6855]], "relaxed_in": "r²SCAN+rVV10", "starting_structure": "a calculated one from the Open Quantum Materials Database"}, "values": {"electron_mass_mₑ": 0.64, "electron_masses_by_direction_mₑ": {"at 17° from the normal to the bc plane": 0.3, "along b": 0.96, "at 17° from c": 3.5}, "electron_density_of_states_mass_mₑ": 1.1, "effective_density_of_conduction_states_at_300_K_per_cm3": 2.7e+19, "conduction_bottom_at": "Γ", "distance_to_the_next_conduction_band_eV": 0.47, "hole_mass_mₑ": 1.2, "hole_masses_by_direction_mₑ": {"at 8° from [101]": 0.7, "along b": 1.2, "at 24° from c": 3.2}, "hole_density_of_states_mass_mₑ": 2.4, "effective_density_of_valence_states_at_300_K_per_cm3": 9.4e+19, "valence_top_at": "Γ", "distance_to_the_next_valence_band_eV": 0.03}, "ground_state": {"method": "r²SCAN+rVV10", "program": "dft", "energy_above_hull_meV_per_atom": 2, "magnetic_order": "none"}, "run_times": {"this_property": ["r²SCAN+rVV10 single point with band energies, 6 runs (11 atoms, 36 k-points): from 7 s (bands at 55 k-points) to 51 s (bands at 320 k-points) on 16 vCPUs, summing to 2.1 min.", "BoltzTraP2, band interpolation and Boltzmann transport (11 atoms, 6 bands, 737 irreducible k-points): 32 s on 4 vCPUs (AMD EPYC).", "Together these used 35 vCPU-minutes."]}}